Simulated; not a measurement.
{"formula": "YMg2Cr3S8", "space_group": "R-3m", "property": "lattice thermal conductivity", "of": {"temperature_K": 300}, "method": {"name": "the phonons' Boltzmann equation with three-phonon, four-phonon and isotope scattering but none by spins, and wave-like tunnelling between branches, on forces from r²SCAN", "program": "The DFT code, phono3py 4.13 and FourPhonon 1.3, with our own scripts for the force constants", "known_error": "In our test of r²SCAN near 300 K on 44 crystals that are bonded in three dimensions, it lay typically 13% above single crystals' measured values and 50% above polycrystals', and one in ten was off by a factor of 2. None of those was a metal or a magnet, or held hydrogen."}, "notes": ["The conductivity is a mean over directions, for the perfect lattice as it is at 0 K, whether or not that survives to this temperature.", "The force constants were fitted to the forces in 46 randomly displaced supercells, with Born charges found by perturbation theory with PBEsol+U, on the crystal as relaxed in that, with a U of 2.8 eV on Cr.", "The forces are those of the antiferromagnetic state that was calculated, at 0 K. Heat that the spins carry is left out, and so is their scattering of phonons. That scattering would lower the lattice's part, above all where the spins are disordered. In our test at 300 K, MnF₂, MnO and MnTe, and NiO and Fe₂O₃ with a U, came out at 0.7 to 1.4 times their measured conductivities, but Cr₂O₃ at 3.4 times.", "The strongest bonds set the cubic forces' share, which says little of a loosely held atom.", "The carriers' medians are weighted by the heat that each mode carries, and that of the free path needn't be the product of the other two. These medians follow whichever modes still carry the heat, so more scattering can raise them.", "Branches are counted from the lowest at each wavevector.", "The phonons' mesh has 729 wavevectors, and a listed mode's share of the heat is that of all its equivalent wavevectors together. The modes nearest Γ also stand for the longer waves that the mesh misses, so their shares, and those of the lowest frequencies, depend on the mesh.", "Tunnelling between branches is in the conductivity, and is left out of the shares of the heat and of the medians.", "The crystal is taken as perfectly ordered, and any mixing of its elements on one kind of site, as in a solid solution, would usually lower the conductivity, and greatly if their masses differ widely.", "An element's sites are numbered in the order in which the structure lists them.", "The heat capacity and the diffusivity too are the vibrations' alone.", "Wavevectors q are in the reciprocal axes of the conventional cell.", "The remaining notes are on the crystal's structure and ground state.", "r²SCAN can choose the wrong magnetic order, or give one to a crystal that really has none."], "caution": "The crystal's structure or ground state is in some doubt; see the notes after the results.", "values": {"conductivity_W_per_m_K": 12, "conductivity_by_axis_W_per_m_K": {"a": 11, "b": 11, "c": 12}, "isotopically_pure_conductivity_W_per_m_K": 12, "conductivity_in_100_nm_grains_W_per_m_K": 5.9, "conductivity_by_axis_within_one_100_nm_grain_W_per_m_K": {"a": 5.8, "b": 5.8, "c": 6.0}, "frequency_below_which_heat_is_carried_in_100_nm_grains_cm-1": {"50%": 80, "90%": 220}, "percent_of_heat_by_the_lowest_three_branches_in_100_nm_grains": 58, "lattice_thermal_diffusivity_mm2_per_s": 6.4, "isochoric_heat_capacity_MJ_per_m3_K": 1.81, "heat_carriers": {"median_free_path_nm": 110, "median_speed_km_per_s": 2.8, "median_lifetime_ps": 34, "percent_of_heat_capacity_that_carries_half_the_heat": 0.84}, "frequency_below_which_heat_is_carried_cm-1": {"50%": 54, "90%": 160}, "percent_of_heat_by_frequency_cm-1": {"0 to 25": 10, "25 to 50": 34, "50 to 75": 24, "75 to 100": 11, "100 to 125": 5, "125 to 150": 4, "150 to 175": 2, "175 to 200": 3, "200 to 225": 1, "over 225": 5}, "percent_of_heat_by_branch": {"1": 22, "2": 32, "3": 23, "4": 4, "5": 3, "6": 1, "7 to 42": 15}, "modes_that_carry_the_most_heat": [{"branch": 3, "at": "q = (1/9, 0, 0)", "equivalent_wavevectors": 6, "frequency_cm-1": 36, "speed_km_per_s": 6.1, "lifetime_ps": 78, "percent_of_heat": 5.3}, {"branch": 2, "at": "q = (1/9, 0, 0)", "equivalent_wavevectors": 6, "frequency_cm-1": 20, "speed_km_per_s": 3.4, "lifetime_ps": 210, "percent_of_heat": 4.4}, {"branch": 2, "at": "q = (1/9, 0, 1/3)", "equivalent_wavevectors": 6, "frequency_cm-1": 30, "speed_km_per_s": 3.5, "lifetime_ps": 140, "percent_of_heat": 2.8}, {"branch": 1, "at": "q = (1/9, 0, 0)", "equivalent_wavevectors": 6, "frequency_cm-1": 16, "speed_km_per_s": 2.9, "lifetime_ps": 180, "percent_of_heat": 2.6}, {"branch": 3, "at": "q = (1/9, 0, 1/3)", "equivalent_wavevectors": 6, "frequency_cm-1": 52, "speed_km_per_s": 5.9, "lifetime_ps": 45, "percent_of_heat": 2.6}, {"branch": 2, "at": "q = (0, 1/9, 1/3)", "equivalent_wavevectors": 6, "frequency_cm-1": 29, "speed_km_per_s": 3.4, "lifetime_ps": 130, "percent_of_heat": 2.5}, {"branch": 1, "at": "q = (0, 1/9, 1/3)", "equivalent_wavevectors": 6, "frequency_cm-1": 29, "speed_km_per_s": 3.4, "lifetime_ps": 120, "percent_of_heat": 2.4}, {"branch": 3, "at": "q = (0, 1/9, 1/3)", "equivalent_wavevectors": 6, "frequency_cm-1": 49, "speed_km_per_s": 5.7, "lifetime_ps": 41, "percent_of_heat": 2.2}], "heat_capacity_weighted_anharmonic_linewidth_percent_of_frequency": 0.68, "cubic_forces_at_classical_thermal_displacements_percent_of_harmonic": 17, "four_phonon_percent_of_heat_carrying_phonons_scattering": 6, "tunnelling_percent_of_conductivity": 2}, "structure": {"cell": {"a": 7.322, "c": 18.297}, "sites": [["Y", "3a", 0, 0, 0], ["Mg", "6c", 0, 0, 0.3755], ["Cr", "9d", 0.5, 0, 0.5], ["S", "6c", 0, 0, 0.2374], ["S", "18h", 0.1587, 0.8413, 0.0961]], "relaxed_in": "r²SCAN", "starting_structure": "a calculated one from the Materials Project"}, "ground_state": {"method": "r²SCAN", "program": "dft", "energy_above_hull_meV_per_atom": 53, "magnetic_order": "antiferromagnetic"}, "notes_on_the_results": {"notes": ["The conductivity would be 6% higher without four-phonon scattering, and 1% lower in the relaxation-time approximation.", "Our own correction for the longest sound waves, which phono3py's mesh samples poorly, gives 13% of the conductivity.", "The grains' walls are taken to scatter every phonon. The conductivity in grains includes 0.28 W/(m K) of tunnelling, which was calculated again with the walls' scattering added to the modes' widths. The values by axis within one grain include tunnelling.", "By the fitted force constants, the lowest optical mode at Γ is 95 cm⁻¹, with 54% of its kinetic energy on Y, 28% on S (18% on S2) and 18% on Cr; and the lowest mode of the waves that double the cell, at q = (1/2, 0, 1/2), is 55 cm⁻¹, moving the atoms mostly perpendicular to c, with 51% of its kinetic energy on Y, 35% on S (32% on S2) and 11% on Cr. A mode can be low because its atoms are heavy, so these shares needn't show which atom is held most loosely.", "A separate calculation of its harmonic spectrum, by frozen waves, found no imaginary mode at its own wavevectors.", "The remaining notes are on the crystal's structure and ground state.", "Without a U, the gap in r²SCAN of a compound with moments on an open d shell can be several times too narrow."]}, "run_times": {"this_property": ["Drawing of randomly displaced supercells: 3 s on 4 vCPUs (Intel Xeon).", "r²SCAN single point, 29 runs (spin-polarised): from 33 s (84 atoms, 6 k-points) to 2.3 min (140 atoms, 2×2×2 k-mesh) on 16 vCPUs, summing to 33 min.", "r²SCAN single point, 20 runs (spin-polarised): from 75 s (84 atoms, 6 k-points) to 9.3 min (140 atoms, 3 k-points) on 4 vCPUs, summing to 67 min.", "r²SCAN single point (112 atoms, 6 k-points, spin-polarised): 5 s on one H100 GPU.", "PBEsol+U single point, 2 runs (28 atoms, spin-polarised): 11 s (25 k-points) and 31 s (75 k-points) on 4 vCPUs (AMD EPYC).", "PBEsol+U relaxation (28 atoms, 25 k-points, spin-polarised, 5 steps): 49 s on 4 vCPUs (Intel Xeon Platinum 8375C).", "PBEsol+U single point with band energies, 2 runs (28 atoms, 75 k-points, spin-polarised): 45 s (bands at 28 k-points) and 94 s (bands at 20 k-points) on 4 vCPUs.", "PBEsol+U single point with band energies (28 atoms, 75 k-points, bands at 15 k-points, spin-polarised): 10 s on 16 vCPUs (AMD EPYC).", "PBEsol+U DFPT permittivity and Born charges with their ground state (28 atoms, 49 k-points, further k-points of its own for the field's response, spin-polarised): 3.6 min on 16 vCPUs (AMD EPYC).", "phono3py and FourPhonon, phonon Boltzmann transport with three-phonon scattering and randomly sampled four-phonon processes, after a fit of force constants to given forces (14 atoms, 729 three-phonon q-points): 4.8 min on 16 vCPUs (AMD EPYC).", "Together these used 16 vCPU-hours and 5 s of an H100."]}}